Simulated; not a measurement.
{"formula": "AcRu2Si2", "space_group": "I4/mmm", "property": "electric field gradients and quadrupole couplings", "method": {"name": "r²SCAN", "program": "dft", "known_error": "In our tests on 74 crystals, 83 quadrupole couplings of various elements lay typically 10% from the measured ones, and within 25% four times in five, though small ones can be far off."}, "notes": ["The gradients are for atoms at rest. Vzz is the tensor's principal value of largest size. A coupling is the size of eQVzz/h, for the isotope's tabulated quadrupole moment Q (Stone, IAEA, INDC(NDS)-0833, 2021).", "We haven't compared a gradient at Ac with measurement, so the known error doesn't cover it.", "The values leave out spin–orbit coupling."], "caution": "Some of these results are doubtful; see the notes after them.", "structure": {"cell": {"a": 4.262, "c": 10.462}, "sites": [["Ac", "2a", 0, 0, 0], ["Ru", "4d", 0, 0.5, 0.25], ["Si", "4e", 0, 0, 0.3503]], "relaxed_in": "r²SCAN", "starting_structure": "a calculated one from the Alexandria database"}, "values": {"sites": {"Ac": {"Vzz_1e21_V_per_m2": -45.2, "asymmetry": 0.0}, "Ru": {"Vzz_1e21_V_per_m2": 5.49, "asymmetry": 0.0, "Vzz_axis": "along c", "isotope": "101Ru", "quadrupole_coupling_size_MHz": 61.1, "highest_NQR_line_MHz": 18.3}, "Si": {"Vzz_1e21_V_per_m2": 3.42, "asymmetry": 0.0}}}, "ground_state": {"method": "r²SCAN", "program": "dft", "energy_above_hull_meV_per_atom": 0, "magnetic_order": "none"}, "notes_on_the_results": {"notes": ["By Löwdin's projections, Ru's d orbitals hold 7.52 electrons, and dxy + dx²−y² − (dxz + dyz)/2 − dz² is −0.23, with z along the axis of Vzz. These counts move charge from anions to cations, so they compare only between sites with like neighbours, and to about 0.03 electron. A positive imbalance makes Vzz more positive, but uneven p orbitals, which aren't counted, often outweigh it.", "At Ac and Si, a coarser mesh of k-points may change the gradient by up to a quarter, or by 0.04 × 10²¹ V/m² where it is small."]}, "run_times": {"this_property": ["r²SCAN single point with electric field gradients, 2 runs (5 atoms): 9 s (1,944 k-points) and 16 s (4,096 k-points) on 4 vCPUs (AMD EPYC).", "r²SCAN single point (5 atoms, 972 k-points): 7 s on 4 vCPUs (AMD EPYC).", "Together these used 2.1 vCPU-minutes."]}}